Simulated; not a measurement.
{"formula": "Ni2CoS4", "space_group": "Fd-3m", "property": "vacancy", "of": {"defect": "Ni vacancy", "charge": 0}, "method": {"name": "r²SCAN supercell, relaxed in a fixed cell", "program": "dft", "known_error": "In 25 pure metals the vacancy's energy was 0.3 eV from the measured one on average and up to 1.1 eV off; no alloy or metallic compound was checked, and of magnetic compounds only two oxides, whose O vacancies were 0.3 and 0.9 eV too high."}, "notes": ["It is in a ferrimagnetic supercell of 56 atoms that repeats every 9.5 Å.", "In the compound the chemical potential of Ni is at most its element's, and wherever it is lower, the vacancy costs less by as much.", "The remaining notes are on the crystal's structure and ground state.", "A real form can lie above another if it is made at high pressure or temperature. DFT can also misrank two forms, as r²SCAN puts rutile above anatase, and hcp Co above bcc.", "Without a U, r²SCAN can turn an insulating sulfide or selenide with moments into a metal, as r²SCAN did GaV₄S₈ in our tests, though most such metals had no gap in HSE06 either.", "r²SCAN can give a metal moments that are too large, or that the real one lacks, and can choose the wrong order."], "caution": "The crystal's structure or ground state is in some doubt; see the notes after the results.", "structure": {"origin_choice": 2, "cell": {"a": 9.505}, "sites": [["Ni", "16c", 0, 0, 0], ["Co", "8b", 0.375, 0.375, 0.375], ["S", "32e", 0.242, 0.242, 0.242]], "relaxed_in": "r²SCAN", "starting_structure": "a calculated one from the Materials Project"}, "values": {"formation_energy_with_its_atom_put_in_its_element_eV": 2.92, "the_same_with_no_atom_moved_eV": 3.12, "element_as": "ferromagnetic fcc Ni (space group Fm-3m)", "change_of_net_moment_muB": 1.8}, "ground_state": {"method": "r²SCAN", "program": "dft", "energy_above_hull_meV_per_atom": 38, "magnetic_order": "ferrimagnetic"}, "notes_on_the_results": {"notes": ["Relaxing moves the nearest atoms: 6 S by 0.01 Å outwards.", "A learned potential (PET-OMat) gave DFT its first guess, and found no other low minimum by pushing the atoms around this vacancy.", "The remaining notes are on the crystal's structure and ground state.", "The crystal lies 38 meV per atom above another structure of this formula, one from the Materials Project in space group Imma."]}, "run_times": {"this_property": ["The learned potential PET-OMat, relaxations of a supercell with a vacancy (55 atoms, 1 defect position): 51 s on 16 vCPUs (AMD EPYC).", "r²SCAN relaxation in a fixed cell, 2 runs (3×3×3 k-mesh, spin-polarised): 35 s (55 atoms, 5 steps) and 37 s (56 atoms, 4 steps) on 16 vCPUs (AMD EPYC).", "r²SCAN single point, 3 runs (spin-polarised): from 12 s (14 atoms, 1,024 k-points) to 1.9 min (55 atoms, 256 k-points) on 16 vCPUs (AMD EPYC), summing to 2.5 min.", "r²SCAN single point (14 atoms, 108 k-points, spin-polarised): 12 s on 4 vCPUs (AMD EPYC).", "Together these used 74 vCPU-minutes.", "Its runs, timed or not, include those on the perfect crystal, but not any shared ones behind its element's energy."]}}